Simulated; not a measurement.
{"property": "XPS core-level shifts at a defect", "host": "monoclinic HfO₂", "formula": "HfO2", "space_group": "P2_1/c", "defect": "Al on a site of Hf next to an interstitial Li", "symbol": "Al_Hf–Li_i(0)", "charge": 0, "series": ["Core-level shifts of Li in monoclinic HfO₂", "Core-level shifts of Al in monoclinic HfO₂", "Core-level shifts of the host's atoms around a guest on a site of Hf next to an interstitial Li in monoclinic HfO₂"], "method": "Every value is calculated by DFT, and not measured, in the plane-wave PAW program VASP 6.6.1. The cell has 144 sites, on a lattice from r²SCAN in our DFT code, with one mean-value k-point, a cutoff of 410 eV and the PAW files Al_GW, Hf_sv_GW, Li_GW and O. The start is the lowest state of this charge in an earlier search of many sites, shapes and spins, in r²SCAN and HSE06. Its relaxation is in the meta-GGA r²SCAN, as a closed shell. That state's bonds, charges and core levels are used to choose at most three atoms, within 5.5 Å of the defect. On that structure, r²SCAN, the screened hybrid HSE06 and the GGA PBEsol give each one's binding energy as the difference of two total energies (ΔSCF), without and with a whole core hole. Its electron leaves the cell, the valence electrons relax, and the atoms and the other core electrons are held. The hole has no spin, and there is no spin–orbit coupling. Such an energy holds a constant of the PAW file, so only its shift is given, from a reference in the same supercell. Our own code aligns each cell with the perfect one by its far atoms' core levels, and takes out the potential of a charged defect's images, as Kumagai and Oba's point charges (Phys. Rev. B 89, 195205) in the crystal's calculated static permittivity. Bader charges are from critic2, with the smooth valence density summed in the whole density's basins, so they can differ from all-electron ones. The warm-ups start from neutral atoms' density, which in a charged cell draws a harmless warning from VASP's mixer (BRMIX).", "definitions": "A positive shift is to a higher binding energy. It's that between two peaks of one sample, with one Fermi level, in the limit of few defects. A defect that moves the Fermi level also moves all the peaks together, which isn't counted. A charged defect's own potential is counted, with no screening by free carriers or by a nearby defect of the other sign. The initial-state part is from the Kohn–Sham core level in the ground state, and the screening part is the rest, which is negative where the electrons screen the hole better than at the reference. The final state is the one that an SCF with a closed shell reached, and there are no satellites, widths or intensities. Few atoms lie beside a dilute defect, so a shift doesn't show that its peak could be seen. A small v is a vacancy.", "lab_check": "This method missed its lab check, whose mark was a mean miss of 25%. On 36 shifts of a host's atom with one or two known bonds changed, r²SCAN's mean miss was 0.63 eV, or 56% of the measured shifts' mean size (59% in HSE06 and 52% in PBEsol). Of the 34 that were measured at 0.3 eV or more, it gave 33 the right sign and 1 almost no shift, but it gave the smaller shift of Si–H in silicon the wrong sign. All are lines of O, C, Si, Ge or As, so no metal's line was checked, and none was measured at a lone defect in a bulk crystal. They are of the same bond at a surface, at an interface or in a film, where its strain, screening and charge differ. Our shift was too large in 13 of the 14 where our defect was charged (mostly O–H), and too small in 15 of the 22 where it was neutral. On 6 shifts between two forms of a guest, mostly in heavily doped or implanted samples, r²SCAN's mean miss was 2.55 eV (89%), with every sign right. Most of that miss is from two shifts in SiO₂ between forms of opposite charge, which it made about 2.5 times too large.", "known_error": "In our tests in r²SCAN, a cell about twice as large moved 35 shifts at 16 charged defects by a mean 0.02 eV (1.5% of their mean size) and at most 0.08, and 12 shifts at 6 neutral ones by a mean 0.04 eV (6%) and at most 0.15, at a deep defect in silicon. A cutoff of 600 eV with harder PAW files for the light elements moved 20 shifts by a mean 0.01 eV (0.7%). Like atoms' core levels in the perfect cells differ by up to 0.04 eV, and mostly by under 0.01, so a shift of under 0.1 eV means little. Searching 61 defects again, with three times the random moves, found a lower state at 7 of their 183 stable charges (4%).", "notes": ["In our tests on a few gas molecules, the frozen core of this PAW file for Al put two Al 2p shifts a mean 0.15 eV (12%) off all-electron ΔSCF's in PySCF."], "lines": [{"line": "Li 1s", "atom": "Li1", "which": "the defect's own Li", "neighbours_in_r²SCAN": "5 O at 1.89 to 2.07 Å, 1 Al at 2.37 Å and 1 Hf at 2.72 Å", "Bader_charge_in_r²SCAN_e": 0.83, "against": "the line of Li_Hf(-3) in the same crystal", "shift_eV": {"r²SCAN": 0.52, "HSE06": 0.47, "PBEsol": 0.42}, "agreement_between_methods": "The three methods agree on the sign. They span 0.10 eV, or 21% of their mean size.", "parts_in_r²SCAN_eV": {"initial_state": 1.13, "screening": -0.61}, "alignment_and_images_included_in_r²SCAN_eV": 0.64, "reference_sites_in_r²SCAN": [{"neighbours": "6 O at 1.94 to 2.52 Å", "Bader_charge_e": 0.89}]}, {"line": "Al 2p", "atom": "Al2", "which": "the defect's own Al", "neighbours_in_r²SCAN": "5 O at 1.82 to 2.01 Å and 1 Li at 2.37 Å", "Bader_charge_in_r²SCAN_e": 2.5, "against": "the line of Al_Hf(-1) in the same crystal", "shift_eV": {"r²SCAN": 0.07, "HSE06": 0.08, "PBEsol": 0.07}, "agreement_between_methods": "The three methods agree that it's within 0.1 eV of zero. They span 0.01 eV.", "parts_in_r²SCAN_eV": {"initial_state": 0.1, "screening": -0.03}, "alignment_and_images_included_in_r²SCAN_eV": 0.2, "reference_sites_in_r²SCAN": [{"neighbours": "6 O at 1.85 to 2.12 Å", "Bader_charge_e": 2.52}]}, {"line": "O 1s", "atom": "O10", "which": "the O whose bonds the defect changes most, or one of several such, which is on or near a site of its own, 2.0 Å from the nearest part of the defect", "neighbours_in_r²SCAN": "1 Li at 2.00 Å, 1 Al at 2.01 Å and 2 Hf at 2.13 to 2.20 Å", "Bader_charge_in_r²SCAN_e": -1.44, "against": "the line of O on the same kind of site in the perfect crystal", "shift_eV": {"r²SCAN": -0.11, "HSE06": -0.13, "PBEsol": -0.11}, "shift_from_the_mean_line_of_all_its_sites_eV": {"r²SCAN": -0.35, "HSE06": -0.39, "PBEsol": -0.35}, "agreement_between_methods": "The three methods agree on the sign. They span 0.02 eV, or 17% of their mean size.", "parts_in_r²SCAN_eV": {"initial_state": -0.13, "screening": 0.02}, "alignment_and_images_included_in_r²SCAN_eV": -0.07, "reference_sites_in_r²SCAN": [{"share": 0.5, "neighbours": "4 Hf at 2.14 to 2.25 Å", "Bader_charge_e": -1.35, "shift_from_the_mean_eV": 0.24}, {"is_this_atom's": true, "share": 0.5, "neighbours": "3 Hf at 2.04 to 2.14 Å", "Bader_charge_e": -1.29, "shift_from_the_mean_eV": -0.24}]}], "structure_in_r²SCAN": {"shape": "One Li lies between the sites, with 5 O at 1.89 to 2.07 Å, 1 Al at 2.37 Å and 1 Hf at 2.72 Å. One Al lies 0.46 Å from a 7-fold site of Hf, with 5 O at 1.82 to 2.01 Å and 1 Li at 2.37 Å. Those two atoms are 2.37 Å apart.", "largest_force_eV_per_Å": 0.02, "triplet_above_the_closed_shell_at_this_structure_and_k_point_eV": 4.68, "nearest_and_most_shifted_atoms": {"columns": "atom, x, y and z (Å from the defect's middle), Bader charge (e), and initial-state shift (eV; Al 2p, Hf 4f, Li 1s and O 1s) from its own site in the perfect crystal, or for one of the defect's own atoms from its reference", "rows": ["Li1 -0.533 -0.201 1.036 +0.83 +1.13", "Al2 0.533 0.202 -1.036 +2.50 +0.10", "O3 -0.167 0.864 -2.577 -1.40 -0.11", "O4 -1.042 -0.830 -0.865 -1.43 -0.08", "O5 -1.527 -1.653 1.730 -1.34 +0.20", "O6 2.050 1.280 -1.499 -1.45 -0.16", "O7 1.594 -1.259 -1.776 -1.43 -0.03", "O8 1.202 -1.120 0.840 -1.42 -0.25", "O9 -0.977 0.805 2.684 -1.34 +0.10", "O10 -0.432 1.559 0.095 -1.44 -0.13", "Hf11 -2.814 -0.209 2.521 +2.63 +0.09", "Hf12 0.245 2.366 2.029 +2.63 -0.12", "Hf13 0.189 -2.810 2.052 +2.63 +0.06", "O14 1.908 1.423 1.244 -1.30 -0.70", "O15 0.816 -1.338 3.456 -1.36 -0.02", "Hf16 -2.269 -2.347 -0.159 +2.65 +0.11", "Hf17 2.387 -0.164 2.465 +2.64 -0.24", "Hf18 -2.182 2.742 -0.147 +2.65 +0.20", "O19 3.616 3.532 1.726 -1.29 -0.15", "O20 3.992 4.306 -0.872 -1.30 -0.16"]}, "references": {"Al_Hf(-1)": "One Al lies on a 7-fold site of Hf, with 6 O at 1.85 to 2.12 Å.", "Li_Hf(-3)": "One Li lies on a 7-fold site of Hf, with 6 O at 1.94 to 2.52 Å."}, "primitive_cell_Å": ["5.1136 0.0000 -0.0068", "0.0000 5.1816 0.0000", "-0.8647 0.0000 5.2237"], "supercell_matrix": [[-1, 2, -1], [1, 2, 1], [2, -1, -1]], "nearest_image_Å": 12.4}, "run_times": ["r²SCAN relaxation in VASP, with core levels and a triplet's single point, 3 runs (144 to 145 atoms): 535 to 961 s each on 16 vCPUs (AMD EPYC).", "r²SCAN relaxation of the perfect cell in VASP, with core levels and Bader charges (144 atoms): 341 s on 16 vCPUs (AMD EPYC).", "r²SCAN single point in VASP, and its Bader charges in critic2, 4 runs (144 to 145 atoms): 180 to 509 s each on 16 vCPUs (AMD EPYC, Intel Xeon).", "r²SCAN single points without a core hole and with each, in VASP, from a semilocal warm-up, 4 runs (144 to 145 atoms): 285 to 1,129 s each on 16 vCPUs (AMD EPYC, Intel Xeon).", "HSE06 single point without a core hole, in VASP, from a semilocal warm-up, 4 runs (144 to 145 atoms): 1,096 to 1,974 s each on 16 vCPUs (AMD EPYC, Intel Xeon).", "HSE06 single point with a core hole, in VASP, from a semilocal warm-up, 7 runs (144 to 145 atoms): 1,099 to 2,369 s each on 16 vCPUs (AMD EPYC, Intel Xeon).", "PBEsol single points without a core hole and with each, in VASP, from a semilocal warm-up, 4 runs (144 to 145 atoms): 310 to 744 s each on 16 vCPUs (AMD EPYC).", "PBEsol single point without a core hole, in VASP, from a semilocal warm-up (144 atoms): 222 s on 16 vCPUs (AMD EPYC)."]}